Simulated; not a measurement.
{"material": "amorphous SiO₂/largely crystalline HfO₂ with an oxide layer of 50% Ga and 50% Sn", "family": "dipole layers between amorphous silica and largely crystalline hafnia", "design": {"dopant": "Sn", "codopant": "Ga", "share": 50}, "added_cations_1e14_per_cm2": {"Ga": 3.63, "Sn": 3.63}, "method": "Learned potentials made this structure. NEP89 quenched the two films, and PET-MAD relaxed them, and then, with every mass set to 25 u, melted the middle of the stack at 5000 K, held it at 3200 K for 4.5 ps, cooled it to 1400 K in 9 ps and then to 100 K, and relaxed it. r²SCAN at 500 eV (PAW, Γ point, dipole correction) then relaxed it for up to 12 steps, towards 0.12 eV/Å. Atoms tagged 0 stayed where the potentials put them, and those tagged 2 moved as one body. The undoped stacks' and crystalline oxides' values were calculated beforehand in the DFT code, with the same PAW files. A threshold shift is the vacuum step of a blank, which is the same stack with a layer of HfO₂, less this stack's.", "check_against_measurements": "This method missed its check: for six elements, differences between mean shifts were 0.32 V off, where 0.25 was allowed and predicting no change gives 0.44. That supports a large change's direction, and not its size. The other quantities are unchecked. No measured shift was compared for Ga. No measured shift was compared for Sn.", "limits": "There is no silicon channel, gate metal or fixed charge, and the layer was put at the interface by hand. The potentials have no explicit long-range electrostatics. PET-MAD's energies favour large dipoles more than r²SCAN's do, so it probably exaggerates differences between layers. The slab's free faces can set its gap. The melt's height is fixed by an assumed volume for each oxide, which the added thickness mostly repeats.", "note": "This is one small glass. Its step scatters from glass to glass by 0.6 to 1.2 V, depending on the layer, so only the mean of many is a prediction. A state's shares are as the DFT code divides it among the atoms, and another division would give other shares.", "zero_of_the_shifts": "The blank only adds HfO₂ to HfO₂, which should shift nothing, yet its vacuum step lies 0.26 ± 0.05 V from that of the stack with no layer, for an unknown cause. So the zero of these shifts is unsure by about that much, and those from the blank were mostly more negative than the measured ones.", "threshold_shift_of_all_cells_V": {"mean": 0.035, "standard_error": 0.071, "cells": 122, "mean_from_the_stack_with_no_layer": 0.296}, "r2SCAN": {"vacuum_step_hafnia_less_silica_eV": -1.218, "slab_gap_eV": 2.84, "highest_filled_state_shares": {"O": 0.94, "Si": 0.0, "Hf": 0.06, "Ga": 0.0, "Sn": 0.0}, "lowest_empty_state_shares": {"O": 0.59, "Si": 0.03, "Hf": 0.03, "Ga": 0.06, "Sn": 0.29}, "threshold_shift_V": -0.604, "largest_force_left_eV_per_angstrom": 0.112, "dopants": {"Ga": {"effective_coordination_number": 3.77, "oxygen_bond_angstrom": 1.847, "share_of_its_oxygens_on_Si": 0.53, "share_of_its_oxygens_on_Hf": 0.33}, "Sn": {"effective_coordination_number": 4.71, "oxygen_bond_angstrom": 2.007, "share_of_its_oxygens_on_Si": 0.33, "share_of_its_oxygens_on_Hf": 0.61}}, "Si_O_Si_bridges": 40, "oxygens_on_one_Si": 16, "O_O_bonds": 0}, "structure_from_the_learned_potentials": {"cell_angstrom": [10.5, 10.5, 29.0], "elements": "O O Si O O O O O O Si Si Si Si O O Si O Si O O O Si Si O O Si O O Si O O O O Si O Si Si O O Si O O O O O O O O Si O O O Si O O O O Si Si Si Si O Si Si O O O O O Si O O Hf O O Hf O Hf Hf O O O Hf Hf O O Hf O Hf O Hf O O O Hf O Hf O O O O O Hf O O O O O O O O O O O O O O O O Hf O O Hf Hf O O O Hf O O Hf Hf O O O Hf O O Hf Hf O Hf Hf Hf O O O Ga O O O O O O O O Ga O Sn O Ga Sn O Ga Sn Sn", "tags": "1100100101001000111011101110101010011110011010010110010101100001001110102121212121212111222222121111122122221112111121111112112222112222122121221111111111111111111111", "positions_angstrom": [[2.08, 10.146, 14.512], [4.563, 8.271, 10.007], [0.344, 5.976, 6.234], [9.718, 9.804, 5.423], [4.627, 5.351, 14.246], [4.152, 6.838, 7.921], [7.251, 0.693, 5.307], [7.545, 3.951, 10.81], [0.529, 8.757, 7.542], [8.365, 10.183, 10.705], [0.458, 9.596, 8.914], [3.5, 6.407, 6.494], [5.926, 2.894, 16.029], [6.832, 5.11, 6.784], [0.654, 3.058, 7.966], [5.507, 4.121, 6.653], [7.015, 10.19, 9.801], [9.104, 7.659, 12.19], [7.75, 5.784, 9.04], [6.113, 8.684, 7.927], [1.007, 2.387, 10.578], [4.054, 3.09, 9.226], [7.387, 5.557, 10.577], [4.323, 5.068, 6.038], [0.206, 7.745, 11.772], [1.223, 9.01, 11.565], [2.36, 4.104, 14.84], [5.189, 3.599, 8.161], [1.309, 2.029, 9.022], [5.562, 2.706, 5.781], [4.647, 2.796, 15.045], [8.28, 10.356, 7.511], [4.362, 0.897, 12.572], [6.818, 10.139, 8.194], [4.544, 0.043, 5.391], [0.712, 0.33, 13.88], [3.849, 3.969, 14.276], [5.156, 8.07, 12.736], [9.564, 9.566, 9.794], [5.759, 1.071, 5.944], [3.595, 9.379, 7.542], [3.433, 6.42, 11.674], [2.932, 2.001, 8.728], [9.48, 6.137, 7.164], [1.738, 7.134, 14.445], [8.721, 3.647, 7.515], [3.735, 7.748, 5.532], [1.554, 9.14, 9.983], [0.486, 8.895, 5.908], [8.43, 1.249, 11.191], [5.938, 6.163, 10.969], [1.92, 6.02, 6.712], [4.563, 8.34, 8.346], [6.477, 2.451, 12.576], [1.916, 9.595, 5.463], [4.9, 2.413, 10.457], [0.292, 7.362, 5.338], [4.751, 7.256, 11.302], [4.951, 2.279, 12.049], [8.717, 0.44, 6.039], [3.476, 9.358, 5.913], [0.119, 4.393, 5.756], [10.071, 3.192, 6.75], [7.907, 2.699, 11.804], [9.642, 1.796, 6.038], [0.574, 0.648, 8.538], [2.659, 8.792, 12.167], [0.533, 10.288, 12.329], [3.876, 3.479, 12.638], [8.234, 5.179, 7.652], [8.319, 9.075, 11.937], [5.866, 0.78, 7.54], [6.709, 5.909, 22.166], [3.595, 6.998, 16.378], [4.961, 7.023, 21.875], [5.043, 7.103, 15.017], [6.708, 4.536, 23.638], [4.936, 4.076, 19.498], [1.462, 3.246, 23.266], [4.212, 8.99, 15.084], [3.211, 4.537, 23.637], [6.835, 0.052, 19.936], [8.461, 8.496, 23.262], [2.2, 8.447, 15.831], [1.463, 9.751, 21.679], [8.484, 6.435, 11.359], [8.444, 4.22, 19.644], [4.946, 5.57, 18.131], [3.209, 5.909, 22.164], [3.21, 9.786, 23.638], [10.21, 0.663, 22.162], [10.21, 4.539, 23.639], [3.211, 2.096, 23.693], [6.711, 7.346, 23.691], [1.632, 9.73, 19.453], [1.462, 4.5, 21.682], [10.14, 6.908, 18.27], [10.029, 5.706, 19.98], [6.874, 5.626, 19.913], [0.089, 8.184, 16.635], [6.844, 1.587, 16.175], [8.459, 4.501, 21.683], [8.461, 3.245, 23.266], [10.479, 8.444, 19.517], [10.211, 2.098, 23.69], [3.21, 7.345, 23.688], [4.961, 1.774, 21.876], [10.211, 7.349, 23.69], [5.068, 0.422, 18.086], [1.496, 6.046, 18.203], [5.314, 8.046, 18.685], [8.459, 9.75, 21.678], [6.586, 7.054, 16.145], [10.229, 0.472, 19.995], [6.906, 4.116, 15.503], [3.199, 3.203, 19.503], [8.46, 7.025, 21.874], [3.235, 5.652, 20.071], [8.219, 7.888, 18.591], [3.422, 7.017, 18.524], [3.13, 0.452, 20.05], [3.189, 4.32, 9.796], [10.291, 1.872, 18.27], [6.71, 0.66, 22.165], [0.854, 0.258, 17.646], [3.146, 8.395, 20.017], [10.21, 9.789, 23.632], [1.462, 8.496, 23.262], [4.96, 9.747, 21.681], [1.462, 1.777, 21.875], [8.692, 9.572, 19.602], [1.587, 4.343, 19.486], [4.961, 4.498, 21.68], [6.711, 2.096, 23.692], [6.711, 9.787, 23.637], [4.961, 8.493, 23.264], [10.316, 3.186, 19.815], [8.46, 1.777, 21.874], [3.21, 0.66, 22.166], [4.772, 9.745, 19.593], [1.46, 7.026, 21.873], [6.702, 1.458, 18.229], [10.21, 5.911, 22.166], [4.961, 3.245, 23.264], [9.994, 10.351, 14.814], [1.192, 3.296, 17.657], [9.153, 3.201, 12.692], [9.975, 9.95, 16.576], [10.295, 4.781, 15.316], [8.452, 2.858, 18.051], [0.966, 1.939, 13.73], [1.131, 4.657, 12.352], [6.677, 2.94, 19.824], [8.588, 5.403, 17.722], [2.453, 8.776, 17.782], [9.245, 7.045, 13.696], [0.386, 2.863, 12.216], [5.505, 3.109, 17.601], [6.674, 6.682, 18.096], [8.679, 0.164, 17.834], [1.038, 3.319, 15.772], [0.402, 5.945, 13.791], [9.969, 2.33, 16.117], [2.804, 4.794, 11.457], [3.909, 9.692, 13.294], [8.687, 3.898, 16.228]]}, "structure_after_r2SCAN": {"cell_angstrom": [10.5, 10.5, 29.0], "elements": "O O Si O O O O O O Si Si Si Si O O Si O Si O O O Si Si O O Si O O Si O O O O Si O Si Si O O Si O O O O O O O O Si O O O Si O O O O Si Si Si Si O Si Si O O O O O Si O O Hf O O Hf O Hf Hf O O O Hf Hf O O Hf O Hf O Hf O O O Hf O Hf O O O O O Hf O O O O O O O O O O O O O O O O Hf O O Hf Hf O O O Hf O O Hf Hf O O O Hf O O Hf Hf O Hf Hf Hf O O O Ga O O O O O O O O Ga O Sn O Ga Sn O Ga Sn Sn", "tags": "1100100101001000111011101110101010011110011010010110010101100001001110102121212121212111222222121111122122221112111121111112112222112222122121221111111111111111111111", "positions_angstrom": [[2.428, 10.141, 14.4], [4.64, 8.234, 9.99], [0.344, 5.976, 6.234], [9.718, 9.804, 5.423], [5.182, 5.392, 14.084], [4.152, 6.838, 7.921], [7.251, 0.693, 5.307], [7.766, 3.953, 10.827], [0.529, 8.757, 7.542], [8.432, 10.156, 10.683], [0.458, 9.596, 8.914], [3.5, 6.407, 6.494], [6.482, 2.953, 15.899], [6.832, 5.11, 6.784], [0.654, 3.058, 7.966], [5.507, 4.121, 6.653], [7.057, 10.184, 9.807], [9.278, 7.676, 12.178], [7.818, 5.787, 9.05], [6.113, 8.684, 7.927], [1.086, 2.381, 10.547], [4.086, 3.03, 9.203], [7.539, 5.547, 10.599], [4.323, 5.068, 6.038], [0.389, 7.754, 11.749], [1.426, 9.011, 11.501], [2.902, 4.181, 14.754], [5.189, 3.599, 8.161], [1.337, 2.02, 8.995], [5.562, 2.706, 5.781], [5.192, 2.859, 14.929], [8.28, 10.356, 7.511], [4.519, 0.887, 12.502], [6.818, 10.139, 8.194], [4.544, 0.043, 5.391], [1.06, 0.355, 13.789], [4.374, 4.03, 14.173], [5.4, 8.071, 12.623], [9.582, 9.48, 9.765], [5.759, 1.071, 5.944], [3.595, 9.379, 7.542], [3.6, 6.386, 11.692], [2.955, 1.97, 8.672], [9.48, 6.137, 7.164], [2.12, 7.185, 14.307], [8.721, 3.647, 7.515], [3.735, 7.748, 5.532], [1.624, 9.14, 9.907], [0.486, 8.895, 5.908], [8.608, 1.224, 11.103], [6.072, 6.11, 10.958], [1.92, 6.02, 6.712], [4.563, 8.34, 8.346], [6.673, 2.36, 12.468], [1.916, 9.595, 5.463], [4.998, 2.326, 10.362], [0.292, 7.362, 5.338], [4.9, 7.218, 11.262], [5.149, 2.23, 11.949], [8.717, 0.44, 6.039], [3.476, 9.358, 5.913], [0.119, 4.393, 5.756], [10.071, 3.192, 6.75], [8.116, 2.656, 11.765], [9.642, 1.796, 6.038], [0.574, 0.648, 8.538], [2.891, 8.794, 12.026], [0.784, 10.301, 12.263], [4.211, 3.503, 12.565], [8.234, 5.179, 7.652], [8.456, 9.079, 11.95], [5.866, 0.78, 7.54], [7.37, 5.926, 22.012], [4.088, 6.974, 16.208], [5.622, 7.039, 21.72], [5.544, 7.154, 14.879], [7.369, 4.553, 23.484], [5.563, 4.106, 19.35], [2.123, 3.262, 23.112], [4.622, 9.021, 14.952], [3.872, 4.553, 23.482], [7.473, 0.086, 19.796], [9.122, 8.512, 23.107], [2.681, 8.433, 15.736], [2.124, 9.768, 21.525], [8.631, 6.45, 11.37], [9.065, 4.229, 19.505], [5.58, 5.584, 17.956], [3.87, 5.926, 22.009], [3.871, 9.803, 23.484], [10.871, 0.679, 22.008], [10.871, 4.556, 23.484], [3.872, 2.112, 23.538], [7.372, 7.362, 23.536], [2.263, 9.74, 19.313], [2.123, 4.517, 21.528], [10.745, 6.908, 18.157], [10.658, 5.719, 19.834], [7.505, 5.65, 19.758], [0.623, 8.192, 16.511], [7.481, 1.695, 16.012], [9.12, 4.517, 21.529], [9.122, 3.262, 23.111], [11.1, 8.46, 19.375], [10.872, 2.114, 23.536], [3.87, 7.362, 23.534], [5.622, 1.791, 21.721], [10.872, 7.365, 23.535], [5.737, 0.386, 17.894], [2.101, 6.05, 18.061], [5.926, 8.049, 18.522], [9.12, 9.767, 21.524], [7.097, 7.146, 15.995], [10.876, 0.491, 19.839], [7.429, 4.216, 15.408], [3.831, 3.217, 19.368], [9.121, 7.042, 21.72], [3.888, 5.66, 19.906], [8.827, 7.912, 18.459], [4.044, 7.019, 18.369], [3.779, 0.455, 19.877], [3.238, 4.249, 9.81], [10.924, 1.891, 18.119], [7.371, 0.676, 22.011], [1.429, 0.244, 17.468], [3.787, 8.402, 19.863], [10.871, 9.805, 23.477], [2.122, 8.512, 23.108], [5.621, 9.764, 21.526], [2.123, 1.794, 21.721], [9.328, 9.59, 19.467], [2.222, 4.349, 19.334], [5.622, 4.515, 21.526], [7.372, 2.112, 23.537], [7.372, 9.803, 23.482], [5.622, 8.51, 23.11], [10.95, 3.202, 19.667], [9.121, 1.793, 21.72], [3.871, 0.677, 22.012], [5.416, 9.751, 19.437], [2.121, 7.042, 21.719], [7.326, 1.468, 18.079], [10.87, 5.928, 22.012], [5.622, 3.261, 23.11], [10.351, 10.392, 14.732], [1.825, 3.3, 17.507], [9.339, 3.104, 12.713], [10.497, 9.951, 16.462], [10.771, 4.806, 15.18], [9.081, 2.868, 17.926], [1.345, 1.956, 13.611], [1.316, 4.67, 12.328], [7.308, 2.961, 19.68], [9.173, 5.416, 17.573], [3.031, 8.764, 17.658], [9.486, 7.078, 13.684], [0.575, 2.882, 12.202], [6.077, 3.1, 17.479], [7.301, 6.701, 17.923], [9.255, 0.194, 17.715], [1.581, 3.389, 15.641], [0.708, 6.076, 13.696], [10.556, 2.362, 15.99], [2.998, 4.755, 11.478], [4.151, 9.654, 13.176], [9.209, 3.864, 16.092]]}, "run_times": ["melt and quench of 2 cells with the learned potential PET-MAD, 64 runs (166 atoms): 2,485 to 5,979 s each on 4 vCPUs (AMD EPYC, Intel Xeon).", "r²SCAN relaxation, 128 runs (166 atoms): 150 to 1,558 s each on 16 vCPUs (AMD EPYC, Intel Xeon).", "HSE06 single point, 4 runs (166 atoms): 434 to 637 s each on 16 vCPUs (AMD EPYC)."]}